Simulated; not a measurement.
{"formula": "BaP", "space_group": "C2/m", "property": "electric field gradients and quadrupole couplings", "method": {"name": "r²SCAN+rVV10", "program": "dft", "known_error": "In our tests on 74 crystals, 83 quadrupole couplings of various elements lay typically 10% from the measured ones, and within 25% four times in five, though small ones can be far off."}, "notes": ["The gradients are for atoms at rest. Vzz is the tensor's principal value of largest size. A coupling is the size of eQVzz/h, for the isotope's tabulated quadrupole moment Q (Stone, IAEA, INDC(NDS)-0833, 2021)."], "caution": "The crystal's structure or ground state is in some doubt; see the notes after the results.", "values": {"sites": {"Ba": {"Vzz_1e21_V_per_m2": 5.32, "asymmetry": 0.47, "Vzz_axis": "towards a neighbouring P", "isotope": "137Ba", "quadrupole_coupling_size_MHz": 30.3, "highest_NQR_line_MHz": 15.7}, "P": {"Vzz_1e21_V_per_m2": 10.3, "asymmetry": 0.04}}}, "structure": {"cell": {"a": 11.118, "b": 4.471, "c": 4.966, "beta": 98.43}, "sites": [["Ba", "4i", 0.1281, 0, 0.227], ["P", "4i", 0.4173, 0, 0.3396]], "relaxed_in": "r²SCAN+rVV10", "starting_structure": "a calculated one from the Alexandria database"}, "ground_state": {"method": "r²SCAN+rVV10", "program": "dft", "energy_above_hull_meV_per_atom": 32, "magnetic_order": "none"}, "notes_on_the_results": {"notes": ["The remaining notes are on the crystal's structure and ground state.", "Another structure of this formula, one built by analogy with a form of SrP, in space group P-62m, lies 29 meV per atom below the crystal.", "In r²SCAN+rVV10, a gap as narrow as this crystal's is often half the real one, or less."]}, "run_times": {"this_property": ["r²SCAN+rVV10 single point with electric field gradients (4 atoms, 1,890 k-points): 14 s on 16 vCPUs (AMD EPYC)."]}}